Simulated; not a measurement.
{"formula": "K2Se2O5", "space_group": "P1", "property": "effective masses", "method": {"name": "r²SCAN without spin–orbit coupling or phonons, as the bare bands' conductivity masses, averaged over each edge's carriers at 300 K", "program": "The DFT code and BoltzTraP2 26.3.1", "known_error": "We have no test on bands as narrow as its holes', whose masses depend strongly on the functional, and whose real carriers often hop as small polarons, while in our tests the electrons' masses of 12 semiconductors were 8% off HSE06's."}, "notes": ["A carrier's mass is the harmonic mean over directions.", "The distance to the next band is the least at one k-point, among the states within 0.1 eV of the edge.", "Coordinates of k are in the reciprocal axes of the conventional cell.", "The remaining notes are on the crystal's structure and ground state.", "The gap in r²SCAN is typically 20 to 30% too narrow, by our tests."], "caution": "The crystal's structure or ground state is in some doubt; see the notes after the results.", "structure": {"cell": {"a": 4.144, "b": 6.262, "c": 7.583, "alpha": 106.19, "beta": 99.85, "gamma": 90.23}, "sites": [["K", "1a", 0, 0, 0], ["K", "1a", 0.4053, 0.5939, 0.2957], ["Se", "1a", 0.019, 0.2117, 0.4778], ["Se", "1a", 0.5859, 0.4518, 0.8374], ["O", "1a", 0.2459, 1.0088, 0.3846], ["O", "1a", 0.3291, 0.4456, 0.6125], ["O", "1a", 0.4099, 0.2523, 0.8993], ["O", "1a", 0.4851, 0.6924, 0.9715], ["O", "1a", 0.8959, 0.33, 0.3088]], "relaxed_in": "r²SCAN", "starting_structure": "a calculated one from the Alexandria database"}, "values": {"electron_mass_mₑ": 2.7, "electron_masses_by_direction_mₑ": {"at 5° from a": 1.1, "at 7° from b": 7.1, "at 5° from the normal to the ab plane": 32}, "electron_density_of_states_mass_mₑ": 5.1, "effective_density_of_conduction_states_at_300_K_per_cm3": 2.9e+20, "conduction_bottom_at": "zone-boundary point k = (0, 0.5, −0.5)", "distance_to_the_next_conduction_band_eV": 0.84, "hole_mass_mₑ": 7.1, "hole_masses_by_direction_mₑ": {"at 4° from a": 3.0, "at 12° from the normal to the ac plane": 17, "at 15° from c": 31}, "hole_density_of_states_mass_mₑ": 7.0, "effective_density_of_valence_states_at_300_K_per_cm3": 4.7e+20, "valence_top_at": "zone-boundary point k = (0.5, 0.5, −0.5)", "distance_to_the_next_valence_band_eV": 0.32}, "ground_state": {"method": "r²SCAN", "program": "dft", "energy_above_hull_meV_per_atom": 39, "magnetic_order": "none"}, "notes_on_the_results": {"notes": ["The remaining notes are on the crystal's structure and ground state.", "The crystal's relaxation moved far from the starting structure.", "The crystal lies 39 meV per atom above another structure of this formula, one from the Materials Project in space group Pbca."]}, "run_times": {"this_property": ["r²SCAN single point with band energies, 5 runs (9 atoms, 54 k-points): from 13 s (bands at 151 k-points) to 25 s (bands at 320 k-points) on 16 vCPUs (Intel Xeon), summing to 88 s.", "BoltzTraP2, band interpolation and Boltzmann transport (9 atoms, 3 bands, 677 irreducible k-points): 10 s on 4 vCPUs (AMD EPYC).", "Together these used 24 vCPU-minutes."]}}